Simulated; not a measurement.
{"formula": "LiFeN", "space_group": "Pnma", "property": "orbital make-up of the electronic states", "method": {"name": "r²SCAN, with Löwdin's projections of the states", "program": "our DFT code", "known_error": "In our tests on 61 crystals, our DFT code and VASP agreed within 0.05 eV on a centre and 1 point on a share nine times in ten, but another choice of orbitals often changes a share by 10 to 60% of itself, and typically moves a centre by 0.1 eV, or by 0.3 for an early metal's d and 0.7 for a metal's p."}, "notes": ["Our DFT code projects the states on free atoms' orbitals, made orthogonal by Löwdin's method, and our own script averages over energy, so counts and shares are approximate.", "A shell's centre is the mean energy of the middle 80% of its filled states, over all its element's atoms, and its marks are the means around their 10% and 90% points. Its count includes its share of the bonds, so a formally empty shell has one too.", "What a shell has below the lowest energy that is counted, as in the 2s bands of N, O and F, is left out, so its count can be short.", "Energies are from the valence-band top, and states are counted down to −12 eV. A shell may have gaps between its marks, so its centre is a mean and needn't be a level. Weight in a distant band can pull a mark far out, and the centre too.", "The shares of the highest filled and the lowest empty state are means over any states that are degenerate with them. Those within 0.3 eV can differ, since a flatter band nearby can outweigh that state.", "The rest of the states lies in shells that aren't named, such as most elements' outer s, or in no orbital, as between the atoms. At the lowest empty state it is so large that the named shells are a poor description. Most metals' empty p shells aren't projected on, so their neighbours' counts and shares take in part of that weight.", "The remaining notes are on the crystal's structure and ground state.", "r²SCAN can choose the wrong magnetic order, or give one to a crystal that really has none."], "caution": "The crystal's structure or ground state is in some doubt; see the notes after the results.", "structure": {"cell": {"a": 9.939, "b": 2.919, "c": 4.649}, "sites": [["Li", "4c", 0.0481, 0.25, 0.1914], ["Fe", "4c", 0.2128, 0.25, 0.7494], ["N", "4c", 0.3539, 0.25, 0.4596]], "relaxed_in": "r²SCAN", "starting_structure": "a calculated one from the Materials Project"}, "values": {"filled_shells": {"Fe 3d": {"electrons_per_atom": 6.3, "centre_eV": -3.0, "lower_mark_eV": -5.5, "upper_mark_eV": -0.6}, "N 2p": {"electrons_per_atom": 4.5, "centre_eV": -4.1, "lower_mark_eV": -5.9, "upper_mark_eV": -1.1}}, "shares_within_0.3_eV_of_the_valence_band_top_percent": {"Fe 3d": 62, "N 2p": 24, "the rest": 14}, "shares_within_0.3_eV_of_the_conduction_band_bottom_percent": {"Fe 3d": 44, "N 2p": 18, "the rest": 38}, "shares_of_the_highest_filled_state_percent": {"Fe 3d": 70, "N 2p": 17, "the rest": 13}, "shares_of_the_lowest_empty_state_percent": {"Fe 3d": 37, "N 2p": 21, "the rest": 42}}, "ground_state": {"method": "r²SCAN", "program": "our DFT code", "energy_above_hull_meV_per_atom": 17, "magnetic_order": "antiferromagnetic"}, "notes_on_the_results": {"notes": ["The remaining notes are on the crystal's structure and ground state.", "The crystal's relaxation moved far from the starting structure.", "The crystal lies 17 meV per atom above another structure of this formula, one from Alexandria in space group Pmn2_1.", "In its magnetic order, a distortion strains the crystal by up to 0.8% and shifts atoms by up to 0.03 Å, which is averaged out in the structure that is given.", "Without a U, the gap in r²SCAN of a compound with moments on an open d shell can be several times too narrow."]}, "run_times": {"this_property": ["Our DFT code, r²SCAN single point with density of states (24 atoms, 105 k-points, 720-point k-mesh for the density of states, spin-polarised): 3.2 min on 16 vCPUs (Intel Xeon)."]}}